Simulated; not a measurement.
{"formula": "GaAlSe2", "space_group": "I4/mcm", "property": "Bader charges", "method": {"name": "r²SCAN, with Bader's analysis of the density", "program": "our DFT code", "known_error": "In our tests on over 100 crystals, our DFT code's and VASP's mean charges of an element differed by 0.01 e in the median, and by about 0.3 e at most, in perchlorates, where our DFT code's match a calculation with all the electrons."}, "notes": ["A Bader charge is not an oxidation state: in a salt it's usually smaller, and in an alloy it also counts how the atoms share the space.", "Our own script averages the atoms' charges, and gives any maximum of the density on a bond between two like atoms of a non-metal or metalloid to those atoms."], "caution": "The crystal's structure or ground state is in some doubt; see the notes after the results.", "values": {"mean_charges_e": {"Ga": 0.57, "Al": 2.22, "Se": -1.4}, "mean_basin_volumes_Å3": {"Ga": 21.7, "Al": 6.1, "Se": 33.8}}, "structure": {"cell": {"a": 7.851, "c": 6.193}, "sites": [["Ga", "4a", 0, 0, 0.25], ["Al", "4b", 0, 0.5, 0.25], ["Se", "8h", 0.1656, 0.6656, 0]], "relaxed_in": "r²SCAN", "starting_structure": "a calculated one from the Alexandria database"}, "ground_state": {"method": "r²SCAN", "program": "our DFT code", "energy_above_hull_meV_per_atom": 127, "magnetic_order": "none"}, "notes_on_the_results": {"notes": ["The remaining notes are on the crystal's structure and ground state.", "In r²SCAN, a gap as narrow as this crystal's is often half the real one, or less."]}, "run_times": {"this_property": ["Our DFT code, r²SCAN single point with Bader charges (8 atoms, 192 k-points): 14 s on 4 vCPUs (AMD EPYC)."]}}